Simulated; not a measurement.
{"material": "amorphous Zr₃₅Al₂₇Ti₂₁Si₁₇ oxide", "nominal_atomic_percent": {"Al": 9.42, "O": 65.1, "Si": 5.93, "Ti": 7.33, "Zr": 12.22}, "how_its_cells_were_made": "The learned potential PET-MAD-S 1.6 cooled 6 melts of about 101 atoms (starting temperature 3400 to 4100 K) at 75 to 90 K/ps, with its pressure corrected to DFT's, to 45% of their starting temperature, and then to 300 K in a few ps. VASP, in r²SCAN+rVV10 without spin, then relaxed each glass's atoms and volume at 0 K. Springs kept the hot anions from pairing. So fast a quench leaves more disorder than a real glass has, and the composition may really crystallise or unmix.", "cells": 6, "density": {"method": "The volume that VASP's r²SCAN+rVV10 gave after the learned potential's quench.", "known_error": "It was 4% from the measured density (root mean square) in 45 oxide glasses and dense films.", "g_per_cm3": 4.01}, "thermal_conductivity": {"method": "Calculated by the harmonic theory of Allen and Feldman, in r²SCAN+rVV10 without spin, by our plane-wave PAW DFT code. That relaxed each cell's atoms again at its volume, to 0.003 eV/Å, and found its force constants by perturbation theory, at 500 eV and Γ. They were interpolated to 4×4×4 wavevectors, with the long-ranged forces of the Born charges. A mode's diffusivity sums its couplings to the others by the heat flux, and we gave that sum's delta function a Gaussian's standard deviation of 1.3 meV, which is four spacings of the lower half of the modes. The modes have Bose–Einstein statistics, and the structure is frozen at every temperature. Anharmonicity, the long free paths of sound waves, any electrons' heat and a film's interfaces are left out.", "known_error": "It usually reads low, and it failed its check on films. For about 55 bulk oxide glasses at room temperature, it gave a median 0.8 of the measured value, and 0.65 to 1.1 for eight in ten. About a quarter of those were measured as diffusivities, which we multiplied by our own heat capacities. For 19 oxide and nitride films the median was 0.8 too, but that range was 0.5 to 1.6, and it predicted the changes between one laboratory's films no better than assuming none. In–Zn and In–Ga–Zn oxides read 0.45 to 0.75, and no oxide of Hf or Zr could be checked. Other temperatures are nearly unchecked, and the cold values can be much lower still, as Si₃N₄'s was at 100 K.", "numerical_tests": "In tests on three to fourteen oxide cells each, other k-points, a higher cutoff or HSE06 moved the value at 300 K by under 2%. Twice the atoms moved Al₂O₃'s by 2%, and SiO₂'s by −1 ± 8%. VASP's force constants, with our own sum, agreed within 3% in two cells.", "cautions": ["Some of these results are doubtful; see the notes after them."], "at_300_k_w_per_m_k": 1.01, "its_standard_error_over_the_cells": 0.02, "by_cell_at_300_k_w_per_m_k": {"1": 1.06, "2": 1.02, "3": 1.02, "4": 1.01, "5": 1.05, "6": 0.919}, "thermal_diffusivity_at_300_k_mm2_per_s": 0.428, "by_temperature_w_per_m_k": {"100 K": 0.459, "150 K": 0.668, "200 K": 0.82, "250 K": 0.93, "300 K": 1.01, "400 K": 1.12, "500 K": 1.18, "600 K": 1.21}, "notes_on_the_results": {"cautions": ["In cell 2, some interpolated modes away from Γ are imaginary, and are left out."]}}, "minimum_thermal_conductivity": {"method": "Cahill and Pohl's formula, for comparison, with the speeds of sound from Voigt's averages of VASP's r²SCAN+rVV10 elastic constants. For those a learned potential proposed how the ions follow a strain.", "known_error": "For about 75 oxides and nitrides, the value at 300 K was a median 1.0 times the measured one, and 0.7 to 1.6 for eight in ten. Such cells' Young's moduli average about a fifth under the measured ones, so the speeds are probably a tenth low.", "longitudinal_and_transverse_speeds_km_per_s": [6.11, 3.39], "at_300_k_w_per_m_k": 1.1, "at_high_temperature_w_per_m_k": 1.4}, "thermodynamics": {"method": "Our harmonic sums over the same r²SCAN+rVV10 modes of our DFT code, at constant volume.", "known_error": "They weren't checked against measurements. They leave out anharmonicity, expansion, the glass transition and the configurational entropy.", "heat_capacity_j_per_g_k": {"100 K": 0.208, "150 K": 0.337, "200 K": 0.443, "250 K": 0.526, "300 K": 0.59, "400 K": 0.676, "500 K": 0.729, "600 K": 0.761}, "vibrational_entropy_at_300_k_j_per_k_and_mole_of_atoms": 16.2, "zero_point_energy_mev_per_atom": 81.7}, "vibrations": {"method": "Our sums over the same harmonic r²SCAN+rVV10 modes and Allen–Feldman diffusivities of our DFT code, with the cells pooled. A participation ratio is 1 where all atoms share a mode's energy equally.", "known_error": "They weren't checked against measurements. In four cells of various glasses, VASP's wavenumbers agreed within about 5 cm⁻¹ (root mean square). So small a cell describes the lowest band poorly, and overstates a localised mode's participation ratio.", "columns": ["per cent of the modes", "their mean diffusivity in mm²/s", "per cent of the conductivity at 300 K", "their mean participation ratio at Γ", "per cent of the infrared intensity at Γ, by the Born charges of every cell"], "by_wavenumber_per_cm": {"0 to 100": [4.9, 0.837, 13.6, 0.28, 0.6], "100 to 200": [14.7, 0.551, 26.1, 0.37, 3.8], "200 to 300": [16.3, 0.446, 21.8, 0.45, 8.5], "300 to 400": [14.7, 0.374, 14.8, 0.45, 14.0], "400 to 500": [13.2, 0.318, 9.8, 0.4, 17.9], "500 to 600": [10.9, 0.296, 6.3, 0.35, 15.5], "600 to 700": [7.7, 0.282, 3.5, 0.29, 11.4], "700 to 800": [6.3, 0.254, 2.0, 0.22, 9.4], "800 to 900": [5.2, 0.235, 1.2, 0.15, 8.1], "900 to 1000": [3.9, 0.186, 0.5, 0.1, 5.8], "1000 to 1100": [2.0, 0.174, 0.2, 0.07, 4.4], "1100 to 1200": [0.3, 0.043, 0.0, 0.02, 0.7]}}, "dielectric_response": {"method": "Perturbation theory in r²SCAN+rVV10 by our DFT code, on a shifted 2×2×2 mesh, with the ions' part from the harmonic modes at Γ. One soft mode can dominate that part in a cell, so these are medians over every cell.", "known_error": "These weren't themselves checked against measurements. In 356 oxide cells both constants were a median 2% above those of a method in VASP, whose static constant erred by about 25% against measured oxides. That one was 1.6 to 1.8 times too high for five of nine films with much La or Zr, and only 0.4 to 0.6 of the four highest measured constants, those of Nb₂O₅, SrTa₂O₆, LaLuO₃ and a bismuth borate.", "electronic_dielectric_constant": 3.86, "static_dielectric_constant": 15.1, "mean_born_charges_e": {"Al": 3.01, "O": -2.22, "Si": 3.61, "Ti": 4.52, "Zr": 5.02}}, "run_times": ["r²SCAN+rVV10 relaxation, perturbation theory with a field and Allen–Feldman sums in our DFT code, 6 runs (98 to 103 atoms): 478 to 556 s each on 16 vCPUs (AMD EPYC)."]}